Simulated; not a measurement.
{"formula": "K3Cr2P3S12", "space_group": "P2_1/c", "property": "relaxed structure and ground state", "method": {"name": "LDA", "program": "dft", "in_general": "The crystal is relaxed with density functional theory in a plane-wave PAW code, using LDA, the local density approximation, with spin. DFT starts from a learned potential's guess (PET-MAD or PET-OMat) where that lies near the starting structure, and from the starting structure too where the guess goes far. A few collinear magnetic orders are tried wherever a moment survives, and the relaxation keeps the starting symmetry unless such an order lowers it. All this is at 0 K, for perfectly ordered crystals, without zero-point energy, spin–orbit coupling, a Hubbard U or long-range dispersion forces.", "caveats": ["Its PAW files were made for PBE, and in tests two programs' LDA formation energies typically differed by 0.01 eV per atom, and by 0.02 in oxides."]}, "caution": "Some of these results are doubtful; see the notes after them.", "structure": {"cell": {"a": 9.461, "b": 11.643, "c": 18.739, "beta": 113.29}, "sites": [["K", "4e", 0.1948, 0.135, 0.1971], ["K", "4e", 0.2832, 0.0792, 0.5485], ["K", "4e", 0.2979, 0.0722, 0.8837], ["Cr", "4e", 0.2357, 0.7233, 0.785], ["Cr", "4e", 0.223, 0.7202, 0.6045], ["P", "4e", 0.0378, 0.177, 0.3542], ["P", "4e", 0.2427, 0.7498, 0.4467], ["P", "4e", 0.4905, 0.6194, 0.7445], ["S", "4e", 0.0538, 0.6538, 0.6631], ["S", "4e", 0.055, 0.6217, 0.0703], ["S", "4e", 0.0819, 0.6115, 0.2539], ["S", "4e", 0.1103, 0.6434, 0.8603], ["S", "4e", 0.1148, 0.6334, 0.4783], ["S", "4e", 0.2637, 0.168, 0.3896], ["S", "4e", 0.2832, 0.1069, 0.713], ["S", "4e", 0.389, 0.683, 0.4011], ["S", "4e", 0.3778, 0.5546, 0.6345], ["S", "4e", 0.3698, 0.6776, 0.0514], ["S", "4e", 0.4011, 0.7113, 0.2264], ["S", "4e", 0.3884, 0.5564, 0.8143]], "relaxed_in": "LDA", "starting_structure": "a measured one from the Crystallography Open Database", "before_relaxation": {"space_group": "P2_1/c", "cell": {"a": 9.733, "b": 12.061, "c": 19.311, "beta": 112.65}, "sites": [["K", "4e", 0.2, 0.1284, 0.203], ["K", "4e", 0.279, 0.0841, 0.551], ["K", "4e", 0.29, 0.1001, 0.886], ["Cr", "4e", 0.218, 0.7272, 0.781], ["Cr", "4e", 0.2227, 0.7207, 0.6046], ["P", "4e", 0.027, 0.1618, 0.354], ["P", "4e", 0.244, 0.7408, 0.462], ["P", "4e", 0.487, 0.6349, 0.746], ["S", "4e", 0.064, 0.6675, 0.665], ["S", "4e", 0.071, 0.628, 0.067], ["S", "4e", 0.091, 0.607, 0.253], ["S", "4e", 0.103, 0.668, 0.876], ["S", "4e", 0.115, 0.609, 0.474], ["S", "4e", 0.247, 0.1703, 0.387], ["S", "4e", 0.286, 0.123, 0.722], ["S", "4e", 0.358, 0.684, 0.399], ["S", "4e", 0.381, 0.56, 0.64], ["S", "4e", 0.383, 0.679, 0.062], ["S", "4e", 0.395, 0.703, 0.233], ["S", "4e", 0.411, 0.582, 0.832]]}}, "values": {"volume_Å3_per_atom": 23.7, "density_g_per_cm3": 2.45, "formation_energy_eV_per_atom": -0.705, "band_gap_eV": 1.3, "least_direct_gap_eV": 1.32, "magnetic_order": "antiferromagnetic", "net_spin_moment_μB_per_formula_unit": 0.0, "largest_atomic_spin_moment_μB": 2.4}, "measured": ["Measured at an unlisted temperature: a = 9.733 Å, b = 12.061 Å, c = 19.311 Å and β = 112.65° (Coste et al., Journal of Solid State Chemistry 162, 195, 2001; COD 1525826). The relaxed volume is 9.4% smaller. In the measured cell, the relaxed fractional coordinates put the farthest atom 0.45 Å from its measured place. One Cr atom's nearest P in the measured crystal lies at 2.85 Å, and in the relaxed one those two lie 3.06 Å apart. Either the calculation or the measurement may be at fault, since published coordinates are often much less sure than the cell."], "notes_on_the_results": {"notes": ["Relaxed K₃Cr₂P₃S₁₂: space group P2_1/c, 80 atoms in the primitive cell, 23.70 Å³ per atom, 2.45 g/cm³", "Neighbours: K1 has 9 S at 3.10 to 3.70 Å. K2 has 6 S at 3.09 to 3.32 Å. K3 has 7 S (6 at 3.05 to 3.28 and 1 at 3.78 Å) [2 more S at 4.10 to 4.15 Å]. Cr1 and Cr2 have 6 S at 2.33 to 2.40 Å [CrS₆ octahedron, angles 83 to 102°]. P1, P2 and P3 have 4 S at 1.97 to 2.12 Å. S1 has 1 P at 2.12 Å, 2 Cr at 2.39 and 2.40 Å and 2 K at 3.23 and 3.58 Å. S2, S3, S9 and S12 have 1 P at 2.04 to 2.05 Å, 1 Cr at 2.34 to 2.35 Å (P–S–Cr 87 to 90°) and 2 K at 3.11 to 3.32 Å. S4 has 1 P at 2.03 Å, 1 Cr at 2.36 Å (P–S–Cr 86°) and 1 K at 3.70 Å. S5 has 1 P at 2.05 Å, 1 Cr at 2.40 Å (P–S–Cr 86°) and 2 K at 3.43 and 3.78 Å. S6 and S7 have 1 P at 1.97 Å and 3 K at 3.05 to 3.42 Å. S8 and S10 have 1 P at 2.04 to 2.05 Å, 1 Cr at 2.33 to 2.35 Å (P–S–Cr 86 to 89°) and 1 K at 3.07 to 3.10 Å. S11 has 1 P at 2.12 Å, 2 Cr at 2.36 and 2.38 Å and 1 K at 3.62 Å. The shortest Cr–Cr distance is 3.34 Å and K–P 3.64 Å.", "DFT ends in this structure both from the starting structure and from a learned potential's guess.", "Formation energy: −0.705 eV per atom, from bcc K (space group Im-3m), bcc Cr (space group Im-3m), black P (space group Cmce; measured enthalpies usually start from red P or else from white P, which lies higher) and orthorhombic S₈ (space group Fddd).", "Magnetism: antiferromagnetic, with no net moment. Spins are opposed in all of the Cr1–Cr2 pairs at 3.34 Å. The spins form (001) layers 1.2 to 3.6 Å apart, two up and two down. The moments within atomic spheres, whose radii are about 0.4 of each atom's shortest bond and so grow with it, are Cr1 ±2.40, Cr2 ±2.39 μB.", "This is the lowest state found from 45 collinear starts. On the structure relaxed from parallel spins, rougher runs with fewer k-points give the states these energies in meV per Cr, by the share of pairs that are opposed: none of Cr1–Cr2 at 3.51 Å, all at 6.03 Å and none of Cr2–Cr2 at 6.71 Å, −11.9; none of Cr1–Cr2 at 3.51 Å, all at 6.03 Å and all of Cr2–Cr2 at 6.71 Å, −11.8; half of Cr1–Cr2 at 3.51 Å, −10.4; this order (all of Cr1–Cr2 at 3.51 Å), −9.4; parallel, 0. With each relaxed and with the full k-points, this state lies 22 meV per Cr below parallel spins. The order that is lowest in the list has no final run to set against this one, so the pattern of the opposed spins is in doubt. The list leaves out further states, from −9.2 up.", "This order ends lower than in the list, after a relaxation that strains the crystal by up to 1.4% and shifts atoms by up to 0.08 Å.", "Band gap (LDA): 1.30 eV, indirect, from the zone-boundary point k = (0.5, 0, 0) to Γ. The least direct gap is 1.32 eV, at Γ. Here k is in the reciprocal axes of the conventional cell."], "on_the_method": {"caveats": ["The order that is lowest in the list has no final run to set against this one, so the pattern of the opposed spins is in doubt."]}}, "run_times": {"this_calculation": ["The learned potential PET-OMat, first guess at the structure, which DFT may not use (80 atoms): 22 s on 4 vCPUs (AMD EPYC).", "LDA single point, 53 runs: from 14 s (80 atoms, 8 k-points, light settings) to 3.4 min (80 atoms, 24 k-points, spin-polarised) on 16 vCPUs (AMD EPYC), summing to 37 min.", "LDA relaxation, 6 runs (80 atoms, spin-polarised): from 36 s (12 k-points, 2 steps) to 2.0 min (12 k-points, 8 steps) on 16 vCPUs (AMD EPYC), summing to 8.1 min.", "LDA single point with band energies, 2 runs (80 atoms, 24 k-points, spin-polarised): 3.8 min (bands at 37 k-points) and 4.7 min (bands at 28 k-points) on 16 vCPUs (AMD EPYC).", "Together these used 14 vCPU-hours."]}}